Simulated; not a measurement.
{"formula": "AuVS2", "space_group": "P6_3/mmc", "property": "relaxed structure and formation energy", "method": {"name": "r²SCAN", "program": "dft", "known_error": "On compounds other than oxides and halides in our tests, it missed measured formation enthalpies by 0.06 eV per atom and volumes by 1.6% on average. Its competing phases and elements may have used one too. Put on one zero, their energies agreed within 0.13 meV per atom in nine of ten, but about one magnetic run in fifty ended in another state."}, "notes": ["A learned potential took the relaxation's first steps, and DFT finished it. No distortion of lower symmetry was looked for, except any that an order of spins or orbitals brings, so the crystal may be unstable against one.", "The values with spin–orbit coupling rest on a further run, with no atom moved and the spins started along c. All the others leave it out.", "The hull is built from a list of measured and predicted phases of these elements, in the same method. Most of those were relaxed by a learned potential and then loosely by DFT, which in a few left the potential's cell as it was.", "In our tests the cohesive energies of 22 transition metals missed by 0.4 eV per atom on average, and a compound carries its elements' errors in proportion.", "The formation energy is relative to fcc Au, bcc V and orthorhombic S₈.", "Its gap is called direct or indirect in the zone of the magnetic cell, which is twice as large as the crystal's primitive cell and folds its bands.", "r²SCAN can choose the wrong magnetic order, or give one to a crystal that really has none."], "caution": "Some of these results are doubtful; see the notes after them.", "structure": {"cell": {"a": 3.252, "c": 14.995}, "sites": [["Au", "2a", 0, 0, 0], ["V", "2c", "1/3", "2/3", 0.25], ["S", "4e", 0, 0, 0.1552]], "relaxed_in": "r²SCAN", "before_relaxation": {"source": "a calculated one from the Alexandria database", "space_group": "P6_3/mmc", "cell": {"a": 3.219, "c": 15.191}, "sites": [["Au", "2a", 0, 0, 0], ["V", "2c", "1/3", "2/3", 0.25], ["S", "4e", 0, 0, 0.1557]]}}, "values": {"formation_energy_eV_per_atom": -0.835, "energy_above_hull_meV_per_atom": 0, "cohesive_energy_eV_per_atom": 4.34, "band_gap_eV": 0.19, "gap_is_direct": false, "least_direct_gap_eV": 0.41, "density_g_per_cm3": 7.55, "volume_Å3_per_atom": 17.17, "magnetic_order": "antiferromagnetic", "kind_of_order_is_decided_in_this_method": true, "net_moment_μB_per_formula_unit": 0.0, "formation_energy_with_spin_orbit_eV_per_atom": -0.828, "band_gap_with_spin_orbit_eV": 0.18, "dimensions_of_bonding": 3, "is_polar": false, "nearest_neighbours_Å": {"Au–S": 2.33, "V–S": 2.36}, "neighbours": {"Au": "2 S at 2.33 Å (180° apart)", "V": "6 S at 2.36 Å and 6 V at 3.25 Å [VS₆ trigonal prism]", "S": "1 Au at 2.33 Å and 3 V at 2.36 Å"}, "shortest_distances_of_other_pairs_Å": {"Au–Au": 3.25}, "lowest_mixture_of_other_formulas": [{"formula": "V5S8", "space_group": "C2/m", "share_of_atoms": 0.406, "formation_energy_eV_per_atom": -1.2, "structure_is_from": "the Materials Project"}, {"formula": "Au2S", "space_group": "Pn-3m", "share_of_atoms": 0.375, "formation_energy_eV_per_atom": -0.112, "structure_is_from": "the Materials Project"}, {"formula": "V3S4", "space_group": "C2/m", "share_of_atoms": 0.219, "formation_energy_eV_per_atom": -1.304, "structure_is_from": "the Materials Project"}], "energy_above_that_mixture_meV_per_atom": -20}, "measured": ["Measured: volume 16.49 Å³/atom (diffraction)."], "notes_on_the_results": {"notes": ["Through its 6 S, V shares edges with 6 V. That count leaves out Au.", "Another structure of this formula, one built by analogy with a form of AuCrS₂, in space group R-3m, lies 19 meV per atom above the crystal.", "The relaxed crystal is itself among the listed phases, and the Materials Project or the COD lists a sample in its space group.", "In its magnetic order, a distortion strains the crystal by up to 0.4% and shifts atoms by up to 0.02 Å, which is averaged out in the structure that is given.", "Spin–orbit coupling changes the gap by at most a third, and on average narrows the direct gaps by under a third of the least one, so the bands are taken not to be inverted by it.", "Calculated moments can open a gap as narrow as this crystal's in one that is really a metal, as r²SCAN's do in TaSe₂, though a real gap may also be wider."]}, "run_times": {"relaxation_and_ground_state": ["The learned potential PET-OMat, first guess at the structure, which DFT may not use (8 atoms): 10 s on 4 vCPUs (Intel Xeon).", "r²SCAN single point, 15 runs: from 6 s (8 atoms, 162 k-points, light settings) to 24 s (16 atoms, 100 k-points, spin-polarised, light settings) on 4 vCPUs (AMD EPYC), summing to 2.8 min.", "r²SCAN single point, 3 runs (spin-polarised): from 7 s (16 atoms, 100 k-points, light settings) to 35 s (32 atoms, 72 k-points, light settings) on 16 vCPUs (AMD EPYC), summing to 57 s.", "r²SCAN relaxation, 2 runs (8 atoms, 162 k-points, 6 steps): 10 to 11 s each on 4 vCPUs (AMD EPYC).", "r²SCAN relaxation, 2 runs (spin-polarised): 9 s (8 atoms, 432 k-points, 6 steps) and 14 s (16 atoms, 84 k-points, 7 steps) on 16 vCPUs (AMD EPYC).", "r²SCAN single point with band energies, 5 runs (16 atoms, spin-polarised): from 11 s (216 k-points, bands at 10 k-points) to 35 s (216 k-points, bands at 69 k-points) on 16 vCPUs (AMD EPYC), summing to 1.7 min.", "r²SCAN+SOC single point with band energies, 5 runs (16 atoms, 48 k-points): from 2.4 min (bands at 17 k-points) to 9.8 min (with a search for the band edges over many further k-points) on 16 vCPUs (AMD EPYC), summing to 27 min.", "Together these used 8.1 vCPU-hours."]}}